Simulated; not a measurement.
{"material": "amorphous Si₆₇Sr₂₀Al₁₃ oxide", "family": "silicate glasses and oxynitrides", "design": {"base": "Si", "second": "Al", "second_percent": 13, "third": "Sr", "third_percent": 20, "fourth": null, "fourth_percent": 0, "nitrogen": 0}, "nominal_atomic_percent": {"Al": 4.75, "O": 63.44, "Si": 24.5, "Sr": 7.31}, "method": "One cell of this glass, which learned potentials quenched from the melt and DFT then relaxed. One cell's values scatter about the glass's. Springs kept the hot anions from pairing. So fast a quench leaves more disorder than a real glass has, and the composition may really crystallise or unmix. VASP then calculated the cells in r²SCAN+rVV10 at one k-point, without spin. A cell counts as relaxed if no force is over 0.15 eV/Å. A learned potential proposes how the ions follow a strain or a field, and directions in which it slides are pinned. That can leave one cell's modulus a fifth too high. The moduli are Voigt's averages, an upper bound. Neighbours are counted within 1.32 times the cation's usual distance to its three nearest anions, and their means are over the cations. The mean bond length averages each kind of bond's median. The formation energy is from the elements' crystals and molecules, whose runs had their own cutoff and k-meshes, with no correction. The electrons' responses are plain r²SCAN's. The spectrum is of independent electrons on a finer mesh, with the empty bands raised by HSE06's shift. Tauc's line is fitted where α is 30,000 to 200,000 per cm, and no gap is given where it ends well below the cells' lowest transitions. The index is at 633 nm, from ε∞ in a finite field, with that spectrum's dispersion.", "check_against_measurements": {"summary": "Against measurements on dense films and bulk glasses of oxides and oxynitrides, this method's mean error, and its root-mean-square error in a change, were: density 1% low and 5% (45 cases); Young's modulus 18% low and 21% (29 cases); index 1% high and 3% (34 cases); dielectric constant κ 3% low and 37% (76 cases); Tauc gap 13% low and 23% (31 cases, and 1 with no value). Over amorphous materials of all sorts, they were 1% high and 2% for 50 bond lengths, and 1% high and 13% for 53 coordination numbers. No formation energy or thermal conductivity was compared.", "properties": {"density": {"bar": "met", "least_change_taken_as_resolved": "12%"}, "Young's modulus": {"bar": "missed, with an error in a change of 21% (23% among films), against a bar of 11% and 64% for predicting no change", "least_change_taken_as_resolved": "26%"}, "refractive index": {"bar": "missed, with an error in a change of 4.1% among films, against a bar of 3.5% and 19% for predicting no change", "least_change_taken_as_resolved": "7%"}, "dielectric constant κ": {"bar": "missed, with an error in a change of 37% (45% among films), against a bar of 15% and 90% for predicting no change", "least_change_taken_as_resolved": "57%"}, "Tauc gap": {"bar": "missed, with an error in a change of 23%, against a bar of 9% and 39% for predicting no change", "least_change_taken_as_resolved": "26%"}, "mean bond length": {"bar": "missed, with an error in a change of 2.7% among films, against a bar of 2% and 22% for predicting no change", "least_change_taken_as_resolved": "4%"}, "mean coordination number": {"bar": "missed, with an error in a change of 13% (15% among films), against a bar of 10% and 69% for predicting no change", "least_change_taken_as_resolved": "17%"}}}, "atoms_in_the_cell": {"Al": 6, "O": 64, "Si": 24, "Sr": 7}, "density_g_per_cm3": 2.861, "youngs_modulus_gpa": 67.375, "mean_coordination": 4.459, "mean_bond_length_angstrom": 1.93, "formation_energy_ev_per_atom": -3.084, "bulk_modulus_gpa": 48.529, "shear_modulus_gpa": 26.555, "failures": [], "structure_from_the_learned_potential": {"cubic_cell_side_angstrom": 11.289, "positions_angstrom": {"Al": [[2.312, 6.449, 9.971], [9.303, 7.947, 5.102], [0.262, 0.778, 2.582], [8.525, 0.989, 2.307], [3.949, 3.01, 3.067], [3.062, 1.348, 10.311]], "O": [[0.716, 9.566, 10.154], [0.795, 4.641, 3.916], [9.112, 7.426, 6.779], [6.883, 4.997, 3.166], [6.224, 10.818, 4.377], [3.419, 4.32, 4.144], [3.586, 10.926, 5.038], [2.413, 7.94, 9.002], [8.524, 6.926, 3.858], [2.189, 0.79, 6.824], [10.821, 0.714, 7.388], [0.102, 2.546, 2.524], [7.235, 6.994, 9.797], [11.22, 7.599, 8.34], [1.967, 5.324, 8.742], [4.893, 3.815, 1.858], [4.12, 10.248, 7.539], [1.952, 4.263, 6.303], [3.936, 6.229, 10.697], [7.933, 7.818, 0.92], [10.636, 5.404, 6.5], [9.214, 3.384, 7.349], [5.132, 6.453, 1.855], [1.14, 0.062, 3.931], [4.579, 1.513, 9.423], [9.925, 0.406, 3.095], [4.719, 1.37, 6.798], [0.658, 0.014, 1.04], [8.849, 3.392, 9.98], [1.967, 2.648, 10.792], [1.234, 6.955, 2.744], [2.999, 1.746, 2.36], [9.622, 4.641, 2.934], [8.314, 4.709, 5.268], [5.999, 8.545, 5.57], [0.366, 8.738, 1.262], [3.012, 7.96, 1.128], [5.343, 0.568, 2.205], [1.454, 0.896, 9.239], [8.706, 2.265, 1.113], [5.444, 8.323, 0.13], [11.012, 7.926, 4.758], [0.041, 3.356, 8.985], [3.373, 3.275, 8.18], [9.811, 10.088, 11.245], [3.214, 10.385, 2.549], [7.502, 1.586, 3.58], [2.157, 8.905, 4.428], [9.717, 5.537, 8.84], [4.158, 5.573, 7.145], [8.205, 0.732, 10.343], [2.087, 6.533, 5.104], [6.013, 3.308, 7.902], [10.313, 3.121, 4.96], [7.806, 10.871, 1.457], [8.387, 9.429, 4.818], [10.639, 1.664, 10.71], [3.596, 0.241, 0.207], [1.134, 6.538, 0.011], [6.872, 4.945, 0.473], [7.359, 10.772, 6.78], [5.086, 2.2, 4.206], [7.36, 9.625, 10.387], [1.146, 9.88, 7.665]], "Si": [[0.972, 0.231, 7.722], [9.681, 4.175, 6.02], [2.857, 4.697, 7.586], [3.755, 0.43, 1.783], [10.884, 3.669, 3.484], [9.074, 2.022, 10.887], [4.718, 2.4, 8.066], [7.015, 8.084, 10.919], [1.434, 7.533, 1.253], [0.669, 2.213, 9.972], [10.189, 6.591, 7.603], [1.032, 8.742, 8.806], [2.083, 4.904, 4.837], [3.65, 0.136, 6.574], [1.185, 7.612, 4.229], [9.828, 3.889, 8.764], [2.45, 10.456, 3.976], [8.365, 5.344, 3.734], [6.005, 0.98, 3.647], [5.954, 4.987, 1.765], [8.317, 10.625, 11.248], [4.353, 7.22, 0.629], [0.098, 10.014, 0.297], [6.928, 9.85, 5.559]], "Sr": [[5.838, 5.105, 9.53], [6.115, 10.939, 8.735], [9.446, 0.489, 5.513], [6.781, 8.736, 2.809], [3.817, 8.051, 6.545], [9.063, 5.877, 0.115], [5.699, 4.156, 5.576]]}}, "structure_relaxed_by_dft": {"cubic_cell_side_angstrom": 11.281, "positions_angstrom": {"Al": [[2.316, 6.445, 9.958], [9.284, 7.938, 5.102], [0.265, 0.785, 2.573], [8.516, 0.992, 2.311], [3.937, 3.003, 3.063], [3.057, 1.326, 10.303]], "O": [[0.732, 9.558, 10.147], [0.78, 4.635, 3.916], [9.084, 7.409, 6.773], [6.87, 4.982, 3.16], [6.205, 10.802, 4.391], [3.407, 4.314, 4.137], [3.58, 10.916, 5.035], [2.423, 7.936, 8.985], [8.502, 6.924, 3.859], [2.191, 0.808, 6.821], [10.807, 0.725, 7.388], [0.086, 2.549, 2.497], [7.219, 7.004, 9.751], [11.216, 7.608, 8.315], [1.952, 5.318, 8.735], [4.888, 3.795, 1.855], [4.109, 10.244, 7.539], [1.937, 4.239, 6.299], [3.94, 6.226, 10.687], [7.94, 7.802, 0.902], [10.63, 5.4, 6.489], [9.207, 3.383, 7.349], [5.126, 6.442, 1.858], [1.141, 0.072, 3.925], [4.572, 1.495, 9.41], [9.92, 0.406, 3.086], [4.723, 1.373, 6.785], [0.68, 0.024, 1.036], [8.857, 3.41, 9.987], [1.988, 2.646, 10.787], [1.231, 6.947, 2.744], [2.995, 1.729, 2.358], [9.601, 4.641, 2.928], [8.301, 4.7, 5.266], [5.993, 8.537, 5.614], [0.376, 8.742, 1.27], [3.018, 7.963, 1.134], [5.339, 0.548, 2.205], [1.453, 0.891, 9.238], [8.685, 2.271, 1.123], [5.45, 8.319, 0.131], [10.992, 7.915, 4.764], [0.053, 3.352, 8.975], [3.382, 3.274, 8.174], [9.819, 10.098, 11.231], [3.21, 10.364, 2.548], [7.493, 1.567, 3.591], [2.143, 8.898, 4.429], [9.724, 5.539, 8.838], [4.144, 5.566, 7.129], [8.212, 0.744, 10.328], [2.072, 6.522, 5.11], [6.025, 3.297, 7.897], [10.296, 3.111, 4.948], [7.805, 10.866, 1.451], [8.374, 9.424, 4.822], [10.64, 1.686, 10.727], [3.596, 0.214, 0.2], [1.144, 6.539, 0.008], [6.862, 4.947, 0.463], [7.357, 10.784, 6.783], [5.067, 2.189, 4.203], [7.366, 9.621, 10.372], [1.153, 9.885, 7.656]], "Si": [[0.972, 0.244, 7.716], [9.674, 4.168, 6.014], [2.842, 4.688, 7.58], [3.751, 0.415, 1.775], [10.864, 3.666, 3.471], [9.069, 2.036, 10.889], [4.723, 2.394, 8.062], [7.017, 8.079, 10.895], [1.44, 7.531, 1.256], [0.68, 2.219, 9.974], [10.181, 6.591, 7.595], [1.042, 8.741, 8.793], [2.072, 4.893, 4.835], [3.648, 0.143, 6.567], [1.174, 7.601, 4.23], [9.832, 3.891, 8.76], [2.444, 10.444, 3.972], [8.344, 5.34, 3.735], [5.991, 0.967, 3.653], [5.943, 4.975, 1.759], [8.321, 10.626, 11.229], [4.355, 7.217, 0.63], [0.114, 10.013, 0.297], [6.919, 9.843, 5.573]], "Sr": [[5.838, 5.108, 9.501], [6.105, 10.921, 8.734], [9.432, 0.485, 5.507], [6.817, 8.754, 2.79], [3.804, 8.045, 6.541], [9.061, 5.85, 0.128], [5.681, 4.149, 5.583]]}}, "run_times": ["melt and quench on the learned potential PET-MAD-S 1.6 (with VASP's single points, to correct its pressure), 6 runs (96 to 101 atoms): 5,973 to 8,801 s each on 4 vCPUs (AMD EPYC).", "r²SCAN+rVV10 relaxation in VASP, 6 runs (96 to 101 atoms): 318 to 722 s each on 16 vCPUs (AMD EPYC, Intel Xeon).", "r²SCAN response to a field in VASP, 4 runs (96 to 101 atoms): 1,584 to 2,069 s each on 16 vCPUs (AMD EPYC).", "r²SCAN response to a field in VASP (again, by damped steps, as the Born charges had missed their sum rule), 2 runs (96 atoms): 2,447 to 2,453 s each on 16 vCPUs (AMD EPYC).", "r²SCAN+rVV10 force constants in VASP, 4 runs (96 to 101 atoms): 578 to 661 s each on 16 vCPUs (AMD EPYC, Intel Xeon).", "r²SCAN+rVV10 elastic constants in VASP, 5 runs (96 to 101 atoms): 639 to 1,268 s each on 16 vCPUs (AMD EPYC, Intel Xeon).", "HSE06 levels in VASP, 4 runs (96 to 101 atoms): 165 to 235 s each on 16 vCPUs (AMD EPYC, Intel Xeon).", "r²SCAN optical spectrum in VASP, 4 runs (96 to 101 atoms): 678 to 702 s each on 16 vCPUs (AMD EPYC).", "r²SCAN+rVV10 elastic constants in VASP, with no result: 1,467 s on 16 vCPUs (AMD EPYC)."]}